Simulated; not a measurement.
{"formula": "Ir2CuSn", "space_group": "Fm-3m", "property": "orbital make-up of the electronic states", "method": {"name": "r²SCAN, with Löwdin's projections of the states", "program": "our DFT code", "known_error": "In our tests on 61 crystals, our DFT code and VASP agreed within 0.05 eV on a centre and 1 point on a share nine times in ten, but another choice of orbitals often changes a share by 10 to 60% of itself, and typically moves a centre by 0.1 eV, or by 0.3 for an early metal's d and 0.7 for a metal's p."}, "notes": ["Our DFT code projects the states on free atoms' orbitals, made orthogonal by Löwdin's method, and our own script averages over energy, so counts and shares are approximate.", "A shell's centre is the mean energy of the middle 80% of its filled states, over all its element's atoms, and its marks are the means around their 10% and 90% points. Its count includes its share of the bonds, so a formally empty shell has one too.", "Energies are from the Fermi level, and states are counted down to −12 eV, or −17 for Sn 5s and Sn 5p. A shell may have gaps between its marks, so its centre is a mean and needn't be a level. Weight in a distant band can pull a mark far out, and the centre too.", "Densities of states are of both spins, and are converged to about 5%, except beside narrow peaks and in dips. Those at the Fermi level are averaged over about 0.1 eV, so beside a steep edge they take in its tail.", "The rest of the states lies in shells that aren't named, such as most elements' outer s, or in no orbital, as between the atoms. Most metals' empty p shells aren't projected on, so their neighbours' counts and shares take in part of that weight.", "These states are calculated without spin–orbit coupling, which would split Ir 5d and Sn 5p."], "structure": {"cell": {"a": 6.194}, "sites": [["Ir", "8c", 0.25, 0.25, 0.25], ["Cu", "4a", 0, 0, 0], ["Sn", "4b", 0.5, 0.5, 0.5]], "relaxed_in": "r²SCAN", "starting_structure": "a calculated one from the Alexandria database"}, "values": {"filled_shells": {"Ir 5d": {"electrons_per_atom": 8.3, "centre_eV": -2.85, "lower_mark_eV": -5.4, "upper_mark_eV": -0.7}, "Cu 3d": {"electrons_per_atom": 9.7, "centre_eV": -2.46, "lower_mark_eV": -4.1, "upper_mark_eV": -1.0}, "Sn 5s": {"electrons_per_atom": 1.3, "centre_eV": -9.09, "lower_mark_eV": -10.7, "upper_mark_eV": -4.1}, "Sn 5p": {"electrons_per_atom": 2.7, "centre_eV": -4.97, "lower_mark_eV": -7.2, "upper_mark_eV": -2.0}}, "states_at_the_fermi_level_per_eV_per_atom": 0.31, "mean_states_per_eV_per_atom_in_ranges_from_the_fermi_level": {"−1.5 to 0 eV": 0.94, "−0.3 to 0 eV": 0.39, "0 to 0.3 eV": 0.28, "0 to 1.5 eV": 0.39}, "shares_at_the_fermi_level_percent": {"Ir 5d": 68, "Cu 3d": 14, "Sn 5p": 8, "Sn 5s": 1, "the rest": 10}, "states_at_the_fermi_level_per_eV_per_atom_of_its_element": {"Ir 5d": 0.42, "Cu 3d": 0.18, "Sn 5s": 0.011, "Sn 5p": 0.096}}, "ground_state": {"method": "r²SCAN", "program": "our DFT code", "energy_above_hull_meV_per_atom": 97, "magnetic_order": "none"}, "notes_on_the_results": {"notes": ["Within 1.5 eV of the Fermi level the density of states, per eV and atom and averaged over about 0.1 eV, is highest (1.61) at −0.65 eV. It stays above half of that from −1.18 to −0.43 eV. Within 1.5 eV of the Fermi level it is lowest (0.17) at +0.55 eV."]}, "run_times": {"this_property": ["Our DFT code, r²SCAN single point with density of states (4 atoms, 10×10×10 k-mesh, 18×18×18 k-mesh for the density of states): 16 s on 4 vCPUs (Intel Xeon)."]}}